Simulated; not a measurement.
{"formula": "CsRb2BiCl6", "space_group": "P2_1/c", "property": "orbital make-up of the electronic states", "method": {"name": "r²SCAN+rVV10, with Löwdin's projections of the states", "program": "our DFT code", "known_error": "In our tests on 61 crystals, our DFT code and VASP agreed within 0.05 eV on a centre and 1 point on a share nine times in ten, but another choice of orbitals often changes a share by 10 to 60% of itself, and typically moves a centre by 0.1 eV, or by 0.3 for an early metal's d and 0.7 for a metal's p."}, "notes": ["Our DFT code projects the states on free atoms' orbitals, made orthogonal by Löwdin's method, and our own script averages over energy, so counts and shares are approximate.", "A shell's centre is the mean energy of the middle 80% of its filled states, over all its element's atoms, and its marks are the means around their 10% and 90% points. Its count includes its share of the bonds, so a formally empty shell has one too.", "Energies are from the valence-band top, and states are counted down to −17 eV. A shell may have gaps between its marks, so its centre is a mean and needn't be a level. Weight in a distant band can pull a mark far out, and the centre too.", "The shares of the highest filled and the lowest empty state are means over any states that are degenerate with them. Those within 0.3 eV can differ, since a flatter band nearby can outweigh that state.", "The rest of the states lies in shells that aren't named, such as most elements' outer s, or in no orbital, as between the atoms. Most metals' empty p shells aren't projected on, so their neighbours' counts and shares take in part of that weight.", "The empty d shell of Cs isn't projected on, so the other atoms' shares take in part of that weight.", "These states are calculated without spin–orbit coupling, which would split Bi 6p, Cs 5p and Rb 4p.", "The remaining notes are on the crystal's structure and ground state.", "Without spin–orbit coupling, the gap in r²SCAN+rVV10 of a compound of Pb, Bi or Po can be far wider than the real one, as it is in PbTe and Bi₂Te₃.", "With spin–orbit coupling a gap in r²SCAN+rVV10 is usually too narrow, so it needn't be nearer the real one than the gap without."], "values": {"filled_shells": {"Cs 5p": {"electrons_per_atom": 6.0, "centre_eV": -6.51, "lower_mark_eV": -6.6, "upper_mark_eV": -6.2}, "Rb 4p": {"electrons_per_atom": 6.0, "centre_eV": -8.96, "lower_mark_eV": -9.1, "upper_mark_eV": -8.9}, "Bi 6s": {"electrons_per_atom": 2.0, "centre_eV": -8.6, "lower_mark_eV": -12.7, "upper_mark_eV": -1.1}, "Bi 6p": {"electrons_per_atom": 1.8, "centre_eV": null, "lower_mark_eV": null, "upper_mark_eV": -2.9}, "Cl 3p": {"electrons_per_atom": 5.6, "centre_eV": -1.39, "lower_mark_eV": -2.8, "upper_mark_eV": -0.7}}, "shares_within_0.3_eV_of_the_valence_band_top_percent": {"Cl 3p": 83, "Bi 6s": 15, "the rest": 2}, "shares_within_0.3_eV_of_the_conduction_band_bottom_percent": {"Bi 6p": 60, "Cl 3p": 22, "the rest": 17}, "shares_of_the_highest_filled_state_percent": {"Cl 3p": 83, "Bi 6s": 15, "the rest": 2}, "shares_of_the_lowest_empty_state_percent": {"Bi 6p": 59, "Cl 3p": 20, "the rest": 20}}, "structure": {"cell": {"a": 7.711, "b": 8.499, "c": 13.799, "beta": 129.19}, "sites": [["Cs", "2a", 0, 0, 0], ["Rb", "4e", 0.2714, 0.0797, 0.7372], ["Bi", "2d", 0.5, 0, 0.5], ["Cl", "4e", 0.1161, 0.0865, 0.2742], ["Cl", "4e", 0.2632, 0.6638, 0.0502], ["Cl", "4e", 0.4515, 0.239, 0.097]], "relaxed_in": "r²SCAN+rVV10", "starting_structure": "a calculated one from the Alexandria database"}, "ground_state": {"method": "r²SCAN+rVV10", "program": "our DFT code", "energy_above_hull_meV_per_atom": 35, "magnetic_order": "none"}, "notes_on_the_results": {"notes": ["Part of Bi 6p lies far down, among the s bands, which pull its lower mark down to −13.8 eV, and can pull its centre too, which comes out at −4.35 eV, so neither is given as a value.", "The highest energy at which Cs 5p holds most of the states is −6.42 eV, and the next band begins 3.25 eV above that. The highest energy at which Rb 4p holds most of the states is −8.77 eV, and the next band begins 2.15 eV above that."]}, "run_times": {"this_property": ["Our DFT code, r²SCAN+rVV10 single point with density of states (20 atoms, 36 k-points, 336-point k-mesh for the density of states): 1.7 min on 16 vCPUs (Intel Xeon)."]}}